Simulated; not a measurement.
{"formula": "Ba2CuAu", "space_group": "R3m", "property": "one free layer's structure and bands, and the energy to peel it off the crystal", "method": {"name": "r²SCAN+rVV10", "program": "dft", "known_error": "In our tests its exfoliation energies lay within the wide scatter of measurements for three crystals and 35% under the one measurement for a fourth, and of gapless layers only graphene has been compared, whose work function it put 0.3 eV too low."}, "notes": ["The layer's values leave out spin–orbit coupling.", "The layer was relaxed with about 14 Å of vacuum between its images, keeping its symmetry, and wasn't tested for distortions or unstable vibrations. Its cell is converged to about 0.3% by its stress, with any steps made between relaxations in fixed cells.", "The space group and the ground state are the bulk crystal's, as are the sizes of the errors in the later notes, though their warnings about the method hold for the layer too."], "caution": "Some of these results are doubtful; see the notes after them.", "values": {"exfoliation_energy_meV_per_Å2": 37.8, "exfoliation_energy_meV_per_atom": 172, "layer_band_gap_eV": 0.0, "layer_states_at_fermi_level_per_eV_per_atom": 0.98, "layer_work_function_eV": 2.74, "layer_magnetic_order": "none", "layer_thickness_between_outermost_nuclei_Å": 4.09, "layer_strain_when_freed_percent": -0.3, "layer_spacing_in_the_crystal_Å": 8.2, "shortest_contact_between_layers_Å": 4.87}, "structure": {"free_layer": {"layer_group_in_its_standard_setting": "p-6m2", "cell": {"a": 4.569, "b": 4.569, "gamma": 120.0}, "columns": ["element", "x", "y", "height_Å"], "atoms": [["Ba", 0.0, 0.0, -2.046], ["Ba", 0.0, 0.0, 2.046], ["Cu", 0.3333, 0.6667, 0.0], ["Au", 0.6667, 0.3333, 0.0]], "relaxed_in": "r²SCAN+rVV10"}, "bulk_crystal": {"cell": {"a": 4.582, "c": 24.595}, "sites": [["Ba", "3a", 0, 0, 0], ["Ba", "3a", 0, 0, 0.1671], ["Cu", "3a", 0, 0, 0.4166], ["Au", "3a", 0, 0, 0.7504]], "relaxed_in": "r²SCAN+rVV10", "starting_structure": "a calculated one from the Alexandria database"}}, "ground_state": {"method": "r²SCAN+rVV10", "program": "dft", "energy_above_hull_meV_per_atom": 32, "magnetic_order": "none"}, "notes_on_the_results": {"notes": ["Those differ slightly, which adds to the error of any difference between the runs, and can by itself fail a check.", "The shortest contact between the crystal's layers is Ba–Ba, which may be partly a chemical bond, unlike those in the van der Waals crystals of our tests."]}, "run_times": {"this_property": ["r²SCAN+rVV10 single point (4 atoms, 1,152 k-points): 33 s on 4 vCPUs (AMD EPYC).", "r²SCAN+rVV10 single point (4 atoms, 1,152 k-points): 22 s on 16 vCPUs (AMD EPYC).", "r²SCAN+rVV10 single point, 4 runs (4 atoms, 144 k-points, cell with vacuum): from 17 s to 51 s (spin-polarised) on 4 vCPUs (AMD EPYC), summing to 2.3 min.", "r²SCAN+rVV10 relaxation in a fixed cell, 3 runs (4 atoms, 144 k-points, cell with vacuum, 3 steps): 39 to 46 s each on 4 vCPUs (AMD EPYC), summing to 2.1 min.", "r²SCAN+rVV10 single point with band energies (4 atoms, 144 k-points, bands at 90 k-points, cell with vacuum): 36 s on 4 vCPUs (AMD EPYC).", "Together these used 28 vCPU-minutes."]}}